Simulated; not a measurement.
{"formula": "Rb2CaSnO4", "space_group": "I-4", "property": "spin–orbit splittings at the band edges", "method": {"name": "r²SCAN with spin–orbit coupling", "program": "dft", "known_error": "In our tests on 11 semiconductors with no atom heavier than tellurium, r²SCAN's split-off energies were typically 5% under the measured ones (in Carrier and Wei, arXiv:cond-mat/0403409), while its gaps are usually too narrow, and its spin splittings have had only one test against measurement (Sakano et al., arXiv:1205.3005)."}, "notes": ["The bands, and so the gap, were made self-consistent with spin–orbit coupling, with no atom moved.", "The remaining notes are on the crystal's structure and ground state.", "The gap in r²SCAN is typically 20 to 30% too narrow, by our tests."], "values": {"r²SCAN_gap_without_the_coupling_eV": 3.3, "r²SCAN_gap_with_the_coupling_eV": 3.3, "valence_top_at": "Γ", "conduction_bottom_at": "Γ", "valence_spin_splitting_meV": 0, "valence_spin_splitting_coefficient_α_eV_Å": "under 0.05", "conduction_spin_splitting_meV": 0, "conduction_spin_splitting_coefficient_α_eV_Å": "under 0.05"}, "structure": {"cell": {"a": 6.218, "c": 8.441}, "sites": [["Rb", "2a", 0, 0, 0], ["Rb", "2c", 0, 0.5, 0.25], ["Ca", "2b", 0, 0, 0.5], ["Sn", "2d", 0, 0.5, 0.75], ["O", "8g", 0.1472, 0.2751, 0.6277]], "relaxed_in": "r²SCAN", "starting_structure": "a calculated one from the Alexandria database"}, "ground_state": {"method": "r²SCAN", "program": "dft", "energy_above_hull_meV_per_atom": 66, "magnetic_order": "none"}, "notes_on_the_results": {"notes": ["Without the coupling, neither edge is a threefold level that lies clear of the other bands, so no split-off energy is given.", "Spins at the valence edge: the band's two branches lie within 1 meV of each other. Near Γ they have no splitting that is linear in k, or one with a coefficient under 0.05 eV Å. The fit gives about 0.005, which is too small to be resolved here.", "Spins at the conduction edge: the band's two branches lie within 1 meV of each other. Near Γ they have no splitting that is linear in k, or one with a coefficient under 0.05 eV Å."]}, "run_times": {"this_property": ["r²SCAN+SOC single point with band energies (8 atoms, 4×4×4 k-mesh, with a search for the band edges over many further k-points): 13 s on 16 vCPUs (Intel Xeon)."]}}